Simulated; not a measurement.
{"formula": "NiRhCu14", "space_group": "Amm2", "property": "Bader charges", "method": {"name": "r²SCAN, with Bader's analysis of the density", "program": "our DFT code", "known_error": "In our tests on over 100 crystals, our DFT code's and VASP's mean charges of an element differed by 0.01 e in the median, and by about 0.3 e at most, in perchlorates, where our DFT code's match a calculation with all the electrons."}, "notes": ["Sites are numbered by element in the order of the structure's list, and are given only where an element's atoms differ by 0.05 e or more.", "A Bader charge is not an oxidation state: in a salt it's usually smaller, and in an alloy it also counts how the atoms share the space.", "Our own script averages the atoms' charges, and gives any maximum of the density on a bond between two like atoms of a non-metal or metalloid to those atoms.", "Electrons between the atoms, as in an electride, count as an atom's unless the density has a maximum there."], "values": {"mean_charges_e": {"Ni": -0.02, "Rh": -0.43, "Cu": 0.03}, "charges_of_unlike_sites_e": {"Cu1": -0.01, "Cu2": 0.0, "Cu3": 0.04, "Cu4": 0.04, "Cu5": 0.06, "Cu6": 0.01, "Cu7": 0.04}, "mean_basin_volumes_Å3": {"Ni": 11.3, "Rh": 15.2, "Cu": 11.3}}, "structure": {"cell": {"a": 8.294, "b": 5.079, "c": 8.78}, "sites": [["Ni", "2a", 0, 0, 0], ["Rh", "2a", 0, 0, 0.4983], ["Cu", "2b", 0.5, 0, 0.1638], ["Cu", "2b", 0.5, 0, 0.6645], ["Cu", "4c", 0.248, 0, 0.831], ["Cu", "4c", 0.2535, 0, 0.3295], ["Cu", "4d", 0, 0.2485, 0.2477], ["Cu", "4e", 0.5, 0.2486, 0.913], ["Cu", "8f", 0.2523, 0.2476, 0.0806]], "relaxed_in": "r²SCAN", "starting_structure": "a calculated one from the Alexandria database"}, "ground_state": {"method": "r²SCAN", "program": "our DFT code", "energy_above_hull_meV_per_atom": 19, "magnetic_order": "none"}, "run_times": {"this_property": ["Our DFT code, r²SCAN single point with Bader charges (16 atoms, 1,200 k-points): 2.8 min on 16 vCPUs (Intel Xeon)."]}}